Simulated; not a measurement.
{"formula": "SrIr5Zn7", "space_group": "Imm2", "property": "Mössbauer parameters", "of": {"nucleus": "193Ir"}, "method": {"name": "r²SCAN", "program": "dft", "known_error": "These runs use's own PAW data, which differ from the ground state's."}, "notes": ["Spin–orbit coupling is left out, which can move the gradients at and beside Ir. In our tests it moved some heavy elements' by next to nothing, and Bi's in Bi₂Se₃ by over half.", "The line was fitted to shifts from −2.26 to +0.26 mm/s, so one outside that range may be further off."], "structure": {"cell": {"a": 5.488, "b": 8.826, "c": 8.549}, "sites": [["Sr", "2a", 0, 0, 0], ["Ir", "2b", 0, 0.5, 0.2585], ["Ir", "8e", 0.244, 0.2535, 0.7545], ["Zn", "2a", 0, 0, 0.3405], ["Zn", "2a", 0, 0, 0.6598], ["Zn", "2b", 0, 0.5, 0.7353], ["Zn", "4d", 0, 0.2805, 0.5005], ["Zn", "4d", 0, 0.3404, 0.0066]], "relaxed_in": "r²SCAN", "starting_structure": "a calculated one from the Alexandria database"}, "values": {"sites": {"Ir1": {"isomer_shift_mm_per_s": 0.29, "quadrupole_splitting_mm_per_s": -3.02, "Vzz_1e21_V_per_m2": -19.6, "asymmetry": 0.03, "Vzz_axis": "along b"}, "Ir2": {"isomer_shift_mm_per_s": 0.01, "quadrupole_splitting_mm_per_s": -4.63, "Vzz_1e21_V_per_m2": -29.7, "asymmetry": 0.27, "Vzz_axis": "at 54° to its shortest bond (to Zn)"}}, "mean_isomer_shift_mm_per_s": 0.07}, "ground_state": {"method": "r²SCAN", "program": "dft", "energy_above_hull_meV_per_atom": 45, "magnetic_order": "none"}, "notes_on_the_results": {"notes": ["The parameters are for atoms at rest. Velocities are for the γ ray of 73 keV. The splitting has the sign of eQVzz, for the ground level's tabulated quadrupole moment Q of +751 mb (Stone, IAEA, INDC(NDS)-0833, 2021). A site's number counts its element's sites in the structure's order.", "By Löwdin's projections in the DFT code, Ir1's d orbitals hold 8.22 electrons, and dxy + dx²−y² − (dxz + dyz)/2 − dz² is +0.39, with z along the axis of Vzz; Ir2's d orbitals hold 8.39 electrons, and dxy + dx²−y² − (dxz + dyz)/2 − dz² is +0.21, with z along the axis of Vzz. These counts move charge from anions to cations, so they compare only between sites with like neighbours, and to about 0.03 electron. A positive imbalance makes Vzz more positive, but uneven p orbitals, which aren't counted, often outweigh it.", "The isomer shift is against Ir metal, from the density at the nucleus by a straight line that is fitted to the measured shifts of 7 sites. So few sites make the known error itself unsure, and five of them are complex ions, which we calculated in salts of our own choice.", "The remaining notes are on the crystal's structure and ground state.", "Spin–orbit coupling takes the ground state's density of states at the Fermi level from 0.46 to 0.57 per eV per atom."]}, "run_times": {"this_property": ["r²SCAN single point with electric field gradients (13 atoms, 1,008 k-points): 3.5 min on 4 vCPUs (Intel Xeon).", "r²SCAN single point with electric field gradients on a coarser k-mesh as a check (13 atoms, 500 k-points): 55 s on 4 vCPUs (Intel Xeon).", "r²SCAN single point (13 atoms, 500 k-points): 29 s on 16 vCPUs (AMD EPYC).", "Together these used 25 vCPU-minutes."]}}